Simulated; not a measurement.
{"formula": "ScZr2In3", "space_group": "Cmmm", "property": "Bader charges", "method": {"name": "r²SCAN, with Bader's analysis of the density", "program": "our DFT code", "known_error": "In our tests on over 100 crystals, our DFT code's and VASP's mean charges of an element differed by 0.01 e in the median, and by about 0.3 e at most, in perchlorates, where our DFT code's match a calculation with all the electrons."}, "notes": ["Sites are numbered by element in the order of the structure's list, and are given only where an element's atoms differ by 0.05 e or more.", "A Bader charge is not an oxidation state: in a salt it's usually smaller, and in an alloy it also counts how the atoms share the space.", "Our own script averages the atoms' charges, and gives any maximum of the density on a bond between two like atoms of a non-metal or metalloid to those atoms.", "Electrons between the atoms, as in an electride, count as an atom's unless the density has a maximum there.", "The remaining notes are on the crystal's structure and ground state.", "r²SCAN can give a metal moments that are too large, or that the real one lacks, and can choose the wrong order."], "caution": "The crystal's structure or ground state is in some doubt; see the notes after the results.", "values": {"mean_charges_e": {"Sc": 1.27, "Zr": 0.86, "In": -0.99}, "charges_of_unlike_sites_e": {"Zr1": 0.8, "Zr2": 0.88, "Zr3": 0.88}, "mean_basin_volumes_Å3": {"Sc": 13.5, "Zr": 18.8, "In": 27.1}}, "structure": {"cell": {"a": 4.464, "b": 13.385, "c": 8.861}, "sites": [["Sc", "4i", 0, 0.3345, 0], ["Zr", "2a", 0, 0, 0], ["Zr", "2d", 0, 0, 0.5], ["Zr", "4j", 0, 0.3326, 0.5], ["In", "4l", 0, 0.5, 0.2511], ["In", "8n", 0, 0.1669, 0.2497]], "relaxed_in": "r²SCAN", "starting_structure": "a calculated one from the Alexandria database"}, "ground_state": {"method": "r²SCAN", "program": "our DFT code", "energy_above_hull_meV_per_atom": 4, "magnetic_order": "ferromagnetic", "kind_of_order_is_decided_in_this_method": false}, "notes_on_the_results": {"notes": ["The remaining notes are on the crystal's structure and ground state.", "The magnetic order is undecided, since the lowest states are too close to rank with confidence."]}, "run_times": {"this_property": ["Our DFT code, r²SCAN single point with Bader charges, 2 runs (12 atoms, 384 k-points, spin-polarised): 35 to 53 s each on 16 vCPUs (AMD EPYC)."]}}